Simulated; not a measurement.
{"formula": "Sr5In2Ge", "space_group": "I4/mcm", "property": "relaxed structure and formation energy", "method": {"name": "r²SCAN", "program": "dft", "known_error": "On alloys and other crystals with few anions or none in our tests, it missed measured formation enthalpies by 0.05 eV per atom and volumes by 1.5% on average. Its competing phases and elements may have used any of our builds. Put on one zero, their energies agreed within 0.13 meV per atom in nine of ten, but about one magnetic run in fifty ended in another state."}, "notes": ["The hull is built from a list of measured and predicted phases of these elements, in the same method. Most of those were relaxed by a learned potential and then loosely by DFT, which in a few left the potential's cell as it was.", "The states at the Fermi level are averaged over about 0.1 eV.", "A label such as Sr1 counts that element's sites, in the structure's order.", "The formation energy is relative to fcc Sr (ferromagnetic in r²SCAN, unlike the real metal; the moments lower that metal by about 8 meV per Sr atom), tetragonal In and diamond Ge.", "Our list of phases has no other structure of this formula, so none was compared."], "caution": "Some of these results are doubtful; see the notes after them.", "values": {"formation_energy_eV_per_atom": -0.461, "energy_above_hull_meV_per_atom": 84, "cohesive_energy_eV_per_atom": 2.67, "band_gap_eV": 0.0, "states_at_fermi_level_per_eV_per_atom": 0.72, "unenhanced_sommerfeld_coefficient_mJ_per_K2_per_mol_of_atoms": 1.69, "density_g_per_cm3": 4.14, "volume_Å3_per_atom": 37.14, "magnetic_order": "ferromagnetic", "kind_of_order_is_decided_in_this_method": false, "net_moment_μB_per_formula_unit": 1.64, "dimensions_of_bonding": 3, "is_polar": false, "nearest_neighbours_Å": {"In–In": 2.79, "Sr–In": 3.41, "Sr–Ge": 3.54}, "neighbours": {"Sr1": "4 In at 3.41 Å and 8 Sr at 3.97 Å", "Sr2": "3 In (1 at 3.48 and 2 at 3.55 Å), 2 Ge at 3.54 Å and 10 Sr at 3.74 to 4.50 Å", "In": "1 In at 2.79 Å and 8 Sr (2 at 3.41, 2 at 3.48 and 4 at 3.55 Å)", "Ge": "8 Sr at 3.54 Å [2 more Sr at 4.12 Å]"}, "lowest_mixture_of_other_formulas": [{"formula": "Sr3In2", "space_group": "C2/c", "share_of_atoms": 0.625, "formation_energy_eV_per_atom": -0.484, "structure_is_by_analogy": true}, {"formula": "Sr2Ge", "space_group": "Pnma", "share_of_atoms": 0.375, "formation_energy_eV_per_atom": -0.649, "structure_is_from": "the Materials Project"}], "energy_above_that_mixture_meV_per_atom": 84}, "structure": {"cell": {"a": 8.497, "c": 16.46}, "sites": [["Sr", "4c", 0, 0, 0], ["Sr", "16l", 0.1785, 0.6785, 0.1491], ["In", "8h", 0.3838, 0.8838, 0], ["Ge", "4a", 0, 0, 0.25]], "relaxed_in": "r²SCAN", "before_relaxation": {"source": "a guess, made by putting other elements into a known structure and scaling its cell", "space_group": "I4/mcm", "cell": {"a": 8.649, "c": 15.898}, "sites": [["Sr", "4c", 0, 0, 0], ["Sr", "16l", 0.1775, 0.6775, 0.1376], ["In", "8h", 0.3883, 0.8883, 0], ["Ge", "4a", 0, 0, 0.25]]}}, "notes_on_the_results": {"notes": ["DFT reaches this structure both by itself and after a learned potential has taken the relaxation's first steps. No distortion of lower symmetry was looked for, except any that an order of spins or orbitals brings, so the crystal may be unstable against one.", "In a separate calculation of its elastic constants at 0 K, a strain lowered the structure's energy, so it came out mechanically unstable. These values are for it undistorted.", "The magnetic order is undecided, since the lowest states are too close to rank with confidence. DFT often gives a metal weak moments that the real one lacks, so this one's may not be real."]}, "run_times": {"relaxation_and_ground_state": ["The learned potential PET-MAD, first guess at the structure, which DFT may not use (16 atoms): 13 s on 4 vCPUs (AMD EPYC).", "r²SCAN single point, 3 runs (16 atoms): from 19 s to 24 s (both of those: 16 k-points, spin-polarised) on 4 vCPUs (AMD EPYC), summing to 62 s.", "r²SCAN single point, 7 runs (16 atoms, 75 k-points, spin-polarised, light settings): 9 to 47 s each on 16 vCPUs (AMD EPYC), summing to 3.1 min.", "r²SCAN relaxation, 6 runs (16 atoms): from 12 s (147 k-points, 2 steps) to 30 s (147 k-points, spin-polarised, 3 steps) on 16 vCPUs, summing to 2.4 min.", "r²SCAN single point with band energies (16 atoms, 147 k-points, bands at 61 k-points, spin-polarised): 39 s on 16 vCPUs (AMD EPYC).", "Together these used 1.7 vCPU-hours."]}}